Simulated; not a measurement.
{"formula": "CaZnV2O6", "space_group": "P-1", "property": "electric field gradients and quadrupole couplings", "method": {"name": "r²SCAN+U (U = 1 eV on V)", "program": "dft", "known_error": "In our tests on 74 crystals, none a known magnet or with a U, 83 quadrupole couplings lay typically 10% from the measured ones, but small ones can be far off, and in four salts with nearly degenerate d orbitals Fe's Mössbauer splittings were mostly 1.6 to 3 times too large."}, "notes": ["The gradients are for atoms at rest. Vzz is the tensor's principal value of largest size. A coupling is the size of eQVzz/h, for the isotope's tabulated quadrupole moment Q (Stone, IAEA, INDC(NDS)-0833, 2021). A site's number counts its element's sites in the structure's order.", "The gradients are those of the magnetic state, whose order, uneven filling of the orbitals or slight distortion can give a site a gradient or an asymmetry that the structure's symmetry forbids. Where it makes a site's atoms differ, the largest is given. An NQR line leaves out the hyperfine field of that order, which would split it.", "The remaining notes are on the crystal's structure and ground state.", "r²SCAN+U can choose the wrong magnetic order, or give one to a crystal that really has none.", "A U can give moments to a compound with one d electron that really has none, as it does the metal SrVO₃, and VO₂, whose ions really pair.", "With a U, an order of the d orbitals can distort a crystal far more than it really does."], "caution": "Some of these results are doubtful; see the notes after them.", "values": {"sites": {"Ca": {"Vzz_1e21_V_per_m2": -2.33, "asymmetry": 0.81, "isotope": "43Ca", "quadrupole_coupling_size_MHz": 2.3, "highest_NQR_line_MHz": 0.459}, "Zn": {"Vzz_1e21_V_per_m2": -3.83, "asymmetry": 0.86, "isotope": "67Zn", "quadrupole_coupling_size_MHz": 11.3, "highest_NQR_line_MHz": 3.06}, "V1": {"Vzz_1e21_V_per_m2": -4.68, "asymmetry": 0.69, "Vzz_axis": "at 48° to its shortest bond (to O)", "isotope": "51V", "quadrupole_coupling_size_MHz": 5.88, "highest_NQR_line_MHz": 1.2}, "V2": {"Vzz_1e21_V_per_m2": 10.0, "asymmetry": 0.35, "Vzz_axis": "towards a neighbouring O", "isotope": "51V", "quadrupole_coupling_size_MHz": 12.6, "highest_NQR_line_MHz": 2.66}, "O1": {"Vzz_1e21_V_per_m2": 3.26, "asymmetry": 0.72, "isotope": "17O", "quadrupole_coupling_size_MHz": 2.02, "highest_NQR_line_MHz": 0.559}, "O2": {"Vzz_1e21_V_per_m2": 3.75, "asymmetry": 0.77, "isotope": "17O", "quadrupole_coupling_size_MHz": 2.32, "highest_NQR_line_MHz": 0.638}, "O3": {"Vzz_1e21_V_per_m2": -5.79, "asymmetry": 0.71, "isotope": "17O", "quadrupole_coupling_size_MHz": 3.58, "highest_NQR_line_MHz": 0.994}, "O4": {"Vzz_1e21_V_per_m2": 3.72, "asymmetry": 0.28, "isotope": "17O", "quadrupole_coupling_size_MHz": 2.3, "highest_NQR_line_MHz": 0.68}, "O5": {"Vzz_1e21_V_per_m2": 3.86, "asymmetry": 0.61, "isotope": "17O", "quadrupole_coupling_size_MHz": 2.39, "highest_NQR_line_MHz": 0.675}, "O6": {"Vzz_1e21_V_per_m2": 2.97, "asymmetry": 0.82, "isotope": "17O", "quadrupole_coupling_size_MHz": 1.84, "highest_NQR_line_MHz": 0.501}}}, "structure": {"cell": {"a": 6.01, "b": 6.882, "c": 7.212, "alpha": 96.79, "beta": 106.15, "gamma": 106.65}, "sites": [["Ca", "2i", 0.2185, 0.0642, 0.3716], ["Zn", "2i", 0.2674, 0.8195, 0.7193], ["V", "2i", 0.1916, 0.5838, 0.2527], ["V", "2i", 0.3178, 0.2769, 0.9348], ["O", "2i", 0.0102, 0.7218, 0.1266], ["O", "2i", 0.0641, 0.347, 0.3123], ["O", "2i", 0.2096, 0.0821, 0.696], ["O", "2i", 0.3554, 0.775, 0.4758], ["O", "2i", 0.4009, 0.1438, 0.1121], ["O", "2i", 0.4018, 0.5543, 0.1141]], "relaxed_in": "r²SCAN+U (U = 1 eV on V)", "starting_structure": "a calculated one from the Alexandria database"}, "ground_state": {"method": "r²SCAN+U", "program": "dft", "energy_above_hull_meV_per_atom": 98, "magnetic_order": "ferromagnetic", "kind_of_order_is_decided_in_this_method": false}, "notes_on_the_results": {"notes": ["By Löwdin's projections, V1's d orbitals hold 3.24 electrons, and dxy + dx²−y² − (dxz + dyz)/2 − dz² is −0.43, with z along the axis of Vzz; V2's d orbitals hold 3.23 electrons, and dxy + dx²−y² − (dxz + dyz)/2 − dz² is +0.49, with z along the axis of Vzz. These counts move charge from anions to cations, so they compare only between sites with like neighbours, and to about 0.03 electron. A positive imbalance makes Vzz more positive, but uneven p orbitals, which aren't counted, often outweigh it.", "Where the asymmetry is near 1, Vzz's sign and axis say little.", "The remaining notes are on the crystal's structure and ground state.", "The crystal's relaxation moved far from the starting structure.", "The crystal's relaxation began in space group C2/c with 20 atoms in the primitive cell, and didn't keep that symmetry.", "The magnetic order is undecided, since an order that lay near or below parallel spins in rougher runs has no final run on this structure.", "The electrons with a U may settle in several states, and this is the lowest that a search found in this cell."]}, "run_times": {"this_property": ["r²SCAN+U single point with electric field gradients (20 atoms, 150 k-points, spin-polarised): 52 s on 16 vCPUs (AMD EPYC).", "r²SCAN+U single point (20 atoms, 150 k-points, spin-polarised): 55 s on 16 vCPUs (AMD EPYC).", "Together these used 29 vCPU-minutes."]}}